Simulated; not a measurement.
{"formula": "Tl2HgGeTe4", "space_group": "I-42m", "property": "Bader charges", "method": {"name": "r²SCAN+rVV10, with Bader's analysis of the density", "program": "our DFT code", "known_error": "In our tests on over 100 crystals, our DFT code's and VASP's mean charges of an element differed by 0.01 e in the median, and by about 0.3 e at most, in perchlorates, where our DFT code's match a calculation with all the electrons."}, "notes": ["A Bader charge is not an oxidation state: in a salt it's usually smaller, and in an alloy it also counts how the atoms share the space.", "Our own script averages the atoms' charges, and gives any maximum of the density on a bond between two like atoms of a non-metal or metalloid to those atoms.", "The values leave out spin–orbit coupling.", "The remaining notes are on the crystal's structure and ground state.", "The ground state's two gaps alone don't show whether spin–orbit coupling has inverted the bands."], "caution": "The crystal's structure or ground state is in some doubt; see the notes after the results.", "structure": {"cell": {"a": 8.421, "c": 7.121}, "sites": [["Tl", "4c", 0, 0.5, 0], ["Hg", "2a", 0, 0, 0], ["Ge", "2b", 0, 0, 0.5], ["Te", "8i", 0.1749, 0.1749, 0.2763]], "relaxed_in": "r²SCAN+rVV10", "starting_structure": "a measured one from the Crystallography Open Database"}, "values": {"mean_charges_e": {"Tl": 0.48, "Hg": 0.17, "Ge": 0.45, "Te": -0.4}, "mean_basin_volumes_Å3": {"Tl": 29.0, "Hg": 26.1, "Ge": 19.4, "Te": 37.2}}, "ground_state": {"method": "r²SCAN+rVV10", "program": "our DFT code", "energy_above_hull_meV_per_atom": 0, "magnetic_order": "none"}, "notes_on_the_results": {"notes": ["The remaining notes are on the crystal's structure and ground state.", "In r²SCAN+rVV10, a gap as narrow as this crystal's is often half the real one, or less."]}, "run_times": {"this_property": ["Our DFT code, r²SCAN+rVV10 single point with Bader charges (8 atoms, 192 k-points): 30 s on 4 vCPUs (AMD EPYC)."]}}